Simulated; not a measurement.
{"formula": "RbNaUBr6", "space_group": "P-31c", "property": "refractive index and optical absorption", "method": {"name": "r²SCAN+U by independent particles, moved to HSE06's gap, without excitons, local fields, phonons or spin–orbit coupling", "program": "dft", "known_error": "We have no test on magnets, and in our tests on 54 other crystals with direct gaps over 1.2 eV, it missed the refractive index measured below the gap by 3% on average."}, "notes": ["In a magnet one shift for all transitions is crude, and those within an ion's own shell, which colour many such crystals, are missing. With uranium, spin–orbit coupling could lower the edge by anything from almost nothing to about 1.2 eV, and no value from this spectrum is corrected for that. If p, d or f levels of uranium form a band edge, spin–orbit coupling mixes them, which can brighten a weak or forbidden transition, though not one that parity forbids, and can shrink the spread between polarisations. r²SCAN+U misplaces the f levels of uranium, so the transitions from or to them are unreliable.", "Spin–orbit coupling, which is left out, splits a partly filled f shell, and may change the gap and this spectrum markedly.", "The onsets share the error of HSE06's gap. We have no test on such magnets, and in our tests on four magnetic dioxides of actinides HSE06 missed the measured gap by 0.3 eV on average.", "The remaining notes are on the crystal's structure and ground state.", "The ground state's moments on uranium are the spins alone, without the orbital moments that spin–orbit coupling brings. The real moments on uranium, and their order, may be quite different, or they may vanish.", "In our tests on UO₂, CeO₂ and CeF₃, the gap in r²SCAN+U was about 1 to 3 eV too narrow (against the measured gaps in Chen and Kaltsoyannis, J. Phys. Chem. C 126, 11426, 2022; Lukens et al., Chemical Science, 2023; and Itoh et al., Journal of Luminescence, 2009).", "With spin–orbit coupling a gap in r²SCAN+U is usually too narrow, so it needn't be nearer the real one than the gap without.", "r²SCAN+U can choose the wrong magnetic order, or give one to a crystal that really has none."], "caution": "Some of these results are doubtful; see the notes after them.", "structure": {"cell": {"a": 7.469, "c": 14.876}, "sites": [["Rb", "2b", 0, 0, 0], ["Na", "2c", "1/3", "2/3", 0.25], ["U", "2d", "2/3", "1/3", 0.25], ["Br", "12i", 0.0175, 0.3767, 0.6399]], "relaxed_in": "r²SCAN+U (U = 1 eV on uranium)", "starting_structure": "a calculated one from the Alexandria database"}, "values": {"refractive_index_at_long_wavelengths": 1.68, "electronic_permittivity": 2.84, "refractive_index_at_589_nm": 1.72, "refractive_index_at_589_nm_by_polarisation": {"across c": 1.72, "along c": 1.71}, "birefringence_at_long_wavelengths": 0.006, "birefringence_at_589_nm": 0.008, "abbe_number": 26, "onset_of_direct_absorption_at_1_per_μm_eV": 4.02, "onset_above_band_gap_eV": 0.85, "onset_of_direct_absorption_at_10_per_μm_eV": 4.08, "direct_absorption_at_589_nm_per_μm": 0, "efficiency_of_an_ideal_solar_cell_0.5_μm_thick_by_direct_absorption_percent": 0.5}, "ground_state": {"method": "r²SCAN+U", "program": "dft", "energy_above_hull_meV_per_atom": 11, "magnetic_order": "ferromagnetic", "kind_of_order_is_decided_in_this_method": false}, "notes_on_the_results": {"notes": ["Every transition is moved up by 1.35 eV, which makes the least direct gap 3.17 eV, as in HSE06. That is also its band gap, to within 0.02 eV.", "The transition across r²SCAN+U's least direct gap, at M, is forbidden or nearly so: its Kane energy 2|p|²/m is under 0.01 eV. The first transition at that point whose mean Kane energy is 1 eV or more lies 2.52 eV higher.", "Direct absorption that is under 1 per μm, but can still matter in a thick piece, begins at the least direct gap of 3.17 eV.", "Some polarisation reaches 1 per μm at 3.19 eV, but from 3.23 to 4.01 eV none does, and only at 4.02 eV do they all. By axis, it is first reached at 3.19 eV across c and 4.01 eV along c. In between, the strongest absorption falls back to 0.00 per μm, at 3.52 eV.", "Up to 10 eV, the mean ε₂, smoothed by 0.1 eV, has peaks of 0.56 at 4.1 eV, 0.83 at 4.7 eV, 1.9 at 5.8 eV and 4.1 at 7.4 eV.", "Sunlight (AM1.5G) offers 1.2 mA/cm² above the band gap of 3.16 eV, of which a film 500 nm thick on a mirror, with no reflection at its front, absorbs 0.2. With only the radiative loss of a perfect absorber with that gap, a film's efficiency would be 0.5%.", "A weaker band lies below the main absorption, and the onset at 1 per μm may be either's.", "The remaining notes are on the crystal's structure and ground state.", "The magnetic order is undecided, since the lowest states are too close to rank with confidence. The spins lie 7.5 Å or more apart and hardly couple, so they would be paramagnetic at all but the lowest temperatures."]}, "run_times": {"this_property": ["HSE06 single point with band energies (18 atoms, 12 k-points, bands at 3 k-points, spin-polarised): 5.7 min on 16 vCPUs (AMD EPYC).", "HSE06 single point with band energies (18 atoms, 12 k-points, bands at 3 k-points, spin-polarised): 5.2 min on 32 vCPUs (Intel Xeon).", "PBEsol+U single point, 2 runs (18 atoms, 4 k-points, spin-polarised): 6 to 7 s each on 4 vCPUs (AMD EPYC).", "PBEsol+U search for the lowest filling of the orbitals (18 atoms, 4 k-points, spin-polarised, light settings): 45 s on 4 vCPUs (Intel Xeon).", "r²SCAN+U single point with independent-particle optics, 2 runs (18 atoms, 75 k-points, spin-polarised): 36 s (1 k-point for the optics, 63 empty bands) and 13 min (144 empty bands, k·p interpolation between the k-points) on 16 vCPUs.", "Together these used 8.1 vCPU-hours."]}}